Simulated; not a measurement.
{"formula": "CsRbKI3", "space_group": "P2_1/m", "property": "electric field gradients and quadrupole couplings", "method": {"name": "r²SCAN+rVV10", "program": "dft", "known_error": "In our tests on 74 crystals, 83 quadrupole couplings of various elements lay typically 10% from the measured ones, and within 25% four times in five, though small ones can be far off."}, "notes": ["The gradients are for atoms at rest. Vzz is the tensor's principal value of largest size. A coupling is the size of eQVzz/h, for the isotope's tabulated quadrupole moment Q (Stone, IAEA, INDC(NDS)-0833, 2021). A site's number counts its element's sites in the structure's order.", "Spin–orbit coupling is left out, which can move the gradients at and beside I. In our tests it moved some heavy elements' by next to nothing, and Bi's in Bi₂Se₃ by over half.", "The remaining notes are on the crystal's structure and ground state.", "The gap of a halide in r²SCAN+rVV10 is typically 25 to 35% too narrow, by our tests.", "With spin–orbit coupling a gap in r²SCAN+rVV10 is usually too narrow, so it needn't be nearer the real one than the gap without."], "caution": "Some of these results are doubtful; see the notes after them.", "values": {"sites": {"Cs": {"Vzz_1e21_V_per_m2": 0.183, "asymmetry": 0.35, "isotope": "133Cs", "quadrupole_coupling_size_MHz": 0.015, "highest_NQR_line_MHz": 0.003}, "Rb": {"Vzz_1e21_V_per_m2": -1.71, "asymmetry": 0.25, "isotope": "87Rb", "quadrupole_coupling_size_MHz": 5.51, "highest_NQR_line_MHz": 2.79}, "K": {"Vzz_1e21_V_per_m2": 1.42, "asymmetry": 0.22, "isotope": "39K", "quadrupole_coupling_size_MHz": 2.08, "highest_NQR_line_MHz": 1.05}, "I1": {"Vzz_1e21_V_per_m2": 2.05, "asymmetry": 0.86, "Vzz_axis": "at 34° to its shortest bond (to K)", "isotope": "127I", "quadrupole_coupling_size_MHz": 34.2, "highest_NQR_line_MHz": 9.25}, "I2": {"Vzz_1e21_V_per_m2": -2.1, "asymmetry": 0.0, "Vzz_axis": "at 75° to its shortest bond (to K)", "isotope": "127I", "quadrupole_coupling_size_MHz": 35.0, "highest_NQR_line_MHz": 10.5}, "I3": {"Vzz_1e21_V_per_m2": 2.29, "asymmetry": 0.06, "Vzz_axis": "at 53° to its shortest bond (to K)", "isotope": "127I", "quadrupole_coupling_size_MHz": 38.1, "highest_NQR_line_MHz": 11.4}}}, "structure": {"cell": {"a": 9.038, "b": 4.986, "c": 13.604, "beta": 102.91}, "sites": [["Cs", "2e", 0.1466, 0.25, 0.1918], ["Rb", "2e", 0.7355, 0.25, 0.4505], ["K", "2e", 0.3746, 0.25, 0.8594], ["I", "2e", 0.057, 0.25, 0.666], ["I", "2e", 0.552, 0.25, 0.6619], ["I", "2e", 0.7476, 0.25, 0.005]], "relaxed_in": "r²SCAN+rVV10", "starting_structure": "a calculated one from the Alexandria database"}, "ground_state": {"method": "r²SCAN+rVV10", "program": "dft", "energy_above_hull_meV_per_atom": 43, "magnetic_order": "none"}, "notes_on_the_results": {"notes": ["By Löwdin's projections, I1's p orbital along the axis of Vzz holds 1.89 electrons, and the two across it 1.88 each on average; I2's p orbital along the axis of Vzz holds 1.87 electrons, and the two across it 1.89 each on average; I3's p orbital along the axis of Vzz holds 1.86 electrons, and the two across it 1.87 each on average. These counts move charge from anions to cations, so they compare only between sites with like neighbours, and to about 0.03 electron. In our tests an imbalance of under 0.2 electron followed the gradient poorly.", "Where the asymmetry is near 1, Vzz's sign and axis say little."]}, "run_times": {"this_property": ["r²SCAN+rVV10 single point with electric field gradients (12 atoms, 72 k-points): 17 s on 16 vCPUs (Intel Xeon).", "r²SCAN+rVV10 single point (12 atoms, 72 k-points): 28 s on 16 vCPUs (Intel Xeon).", "Together these used 12 vCPU-minutes."]}}